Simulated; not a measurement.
{"formula": "Ag2ZnSnTe4", "space_group": "I-4", "property": "point defect", "of": {"defect": "Zn on Ag's site", "site": ["Ag", "2a", 0, 0, 0]}, "method": {"name": "HSE06 supercell at one k-point, with the atoms held where r²SCAN+rVV10 left them after a search in PBEsol, and corrected for its size", "program": "VASP 6.6.1, with our DFT code for the band gap and the permittivities, and pydefect 0.10.1 for the correction"}, "notes": ["Charges from +1 to −1 were calculated, in a supercell of 48 atoms whose images lie 11.8 Å apart. There, at one mean-value k-point, away from Γ, VASP relaxed eleven defect structures with PBEsol, and then, with r²SCAN+rVV10, the best at each charge that the defect held. A relaxation stops, often at its first step in the second functional, once it is predicted to gain under 4 meV more in the first or 8 meV in the second, and that gain is counted. One that runs out of steps may have up to 50 meV left. The size correction (after Kumagai and Oba) uses a static permittivity of 11.2 to 11.9 by axis, from our DFT code's perturbation theory with r²SCAN. That functional gives this crystal a direct gap of only 0.45 eV, so the permittivity is a rough one, from a coarse k-mesh that avoids the points of high symmetry. Of two sites it is on the one that is lowest at a charge of +1, by 0.03 eV in PBEsol. Its other charges were started only there, and on another site its levels may differ.", "Only the nearest neighbours are listed, so longer bonds may be left out.", "A shallow level's depth isn't the hybrid's own, since the model takes its mass and permittivity from the study in r²SCAN.", "The remaining notes are on the crystal's structure and ground state.", "The ground state's two gaps alone don't show whether spin–orbit coupling has inverted the bands.", "r²SCAN+rVV10 puts Cu's and Ag's filled d levels too high, so such a compound's gap is typically 0.6 to 1.1 eV too narrow, and can close.", "With spin–orbit coupling a gap in r²SCAN+rVV10 is usually too narrow, unless the bands are inverted, so it needn't be nearer the real one than the gap without."], "caution": "Some of these results are doubtful; see the notes after them.", "values": {"host_band_gap_eV": 0.88, "stable_charges": [1, 0], "transition_levels": [{"charges": "+1/0", "above_valence_band_eV": 0.87, "below_conduction_band_eV": 0.01, "kind": "shallow donor"}]}, "structure": {"cell": {"a": 6.388, "c": 12.38}, "sites": [["Ag", "2a", 0, 0, 0], ["Ag", "2c", 0, 0.5, 0.25], ["Zn", "2b", 0, 0, 0.5], ["Sn", "2d", 0, 0.5, 0.75], ["Te", "8g", 0.241, 0.2419, 0.3806]], "relaxed_in": "r²SCAN+rVV10", "starting_structure": "a calculated one, made by putting other elements into a structure from the Materials Project or the Crystallography Open Database and relaxing it with the learned potential PET-OMat"}, "ground_state": {"method": "r²SCAN+rVV10", "program": "our DFT code", "energy_above_hull_meV_per_atom": 18, "magnetic_order": "none"}, "notes_on_the_results": {"notes": ["VASP then ran HSE06 on two of the defect's structures and on the perfect cell, with the atoms held. Those are the states that were stable in r²SCAN or might become so, and the hybrid hasn't tested any other charge. The valence-band top is the perfect cell's highest level, moved by r²SCAN's step from its k-point to the true top, and the gap of 0.9 eV is HSE06's by our DFT code. These values leave out spin–orbit coupling, which narrows the ground state's gap by 0.18 eV.", "As the Fermi level rises through the gap, the defect's charge goes from +1 to 0. (+1/0) is shallow: no deeper state of its electron was found, and a hydrogen-like model with a calculated band mass of 0.1 free-electron masses binds it by roughly 0.01 eV. No negative state was found to be stable in the gap.", "Counting from the valence-band top, the study from r²SCAN+rVV10's energies, in the same gap, has (+1/0) shallow, about 0.01 eV from the conduction-band bottom by a hydrogen-like model.", "At a charge of +1, it has 4 Te at 2.69 Å, where Ag had 4 Te at 2.76 Å.", "At a charge of −1 the extra electrons spread widely from each of the search's usual starting structures that settled in PBEsol, whose conduction band lies too low. So three distorted starting structures were relaxed again at a k-point where that band lies 0.20 eV higher. None gave a settled structure with those electrons localised in the gap. A DX centre isn't ruled out."], "on_the_method": {"known_error": "This sort of defect wasn't checked systematically, but donors' levels deeper than 0.1 eV were 0.3 eV from measured ones on average, and anion vacancies' 0.5 eV."}}, "run_times": {"this_property": ["Our DFT code, r²SCAN single point, 2 runs (8 atoms): 10 s (36 k-points) and 22 s (144 k-points) on 4 vCPUs.", "Our DFT code, r²SCAN single point with band energies, 2 runs (8 atoms, 5×5×5 k-mesh): 15 s (bands at 3 k-points) and 41 s (bands at 80 k-points) on 4 vCPUs.", "Our DFT code, HSE06 single point with band energies (8 atoms, 75 k-points, bands at 1 k-point): 80 s on 16 vCPUs (AMD EPYC).", "Our DFT code, HSE06 single point (8 atoms, 75 k-points): 65 s on 16 vCPUs (AMD EPYC).", "Our DFT code, r²SCAN single point with band energies (8 atoms, 75 k-points, bands at 4 k-points): 7 s on 4 vCPUs (Intel Xeon 6975P-C).", "Our DFT code, r²SCAN DFPT permittivity and Born charges with their ground state (8 atoms, 32 k-points): 1.8 min on 16 vCPUs (AMD EPYC).", "Our DFT code, r²SCAN DFPT Γ-point phonons with their ground state (8 atoms, 32 k-points): 62 min on 4 vCPUs (Intel Xeon Platinum 8488C).", "pydefect, finite-size charge corrections, 16 runs: 2 to 3 s each on 4 vCPUs (AMD EPYC), summing to 40 s.", "Its runs, timed or not, include those on the perfect crystal, and the semilocal search for the defect's structures."]}}